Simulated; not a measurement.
{"formula": "SrCo2Si2", "space_group": "I4/mmm", "property": "Bader charges", "method": {"name": "r²SCAN, with Bader's analysis of the density", "program": "our DFT code", "known_error": "In our tests on over 100 crystals, our DFT code's and VASP's mean charges of an element differed by 0.01 e in the median, and by about 0.3 e at most, in perchlorates, where our DFT code's match a calculation with all the electrons."}, "notes": ["A Bader charge is not an oxidation state: in a salt it's usually smaller, and in an alloy it also counts how the atoms share the space.", "Our own script averages the atoms' charges, and gives any maximum of the density on a bond between two like atoms of a non-metal or metalloid to those atoms.", "Electrons between the atoms, as in an electride, count as an atom's unless the density has a maximum there."], "values": {"mean_charges_e": {"Sr": 1.36, "Co": -0.59, "Si": -0.09}, "mean_basin_volumes_Å3": {"Sr": 17.3, "Co": 14.8, "Si": 17.9}}, "structure": {"cell": {"a": 3.905, "c": 10.836}, "sites": [["Sr", "2a", 0, 0, 0], ["Co", "4d", 0, 0.5, 0.25], ["Si", "4e", 0, 0, 0.3516]], "relaxed_in": "r²SCAN", "starting_structure": "a calculated one from the Materials Project"}, "ground_state": {"method": "r²SCAN", "program": "our DFT code", "energy_above_hull_meV_per_atom": 0, "magnetic_order": "none"}, "run_times": {"this_property": ["Our DFT code, r²SCAN single point with Bader charges (5 atoms, 1,125 k-points): 14 s on 4 vCPUs (Intel Xeon)."]}}